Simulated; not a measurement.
{"formula": "La3BiTe3", "space_group": "R-3", "property": "effective masses", "method": {"name": "r²SCAN+rVV10 without spin–orbit coupling or phonons, as the bare bands' conductivity masses, averaged over each edge's carriers at 300 K", "program": "The DFT code and BoltzTraP2 26.3.1"}, "notes": ["A carrier's mass is the harmonic mean over directions.", "The distance to the next band is the least at one k-point, among the states within 0.1 eV of the edge.", "Spin–orbit coupling on its heavy atoms can change the masses markedly.", "Coordinates of k are in the reciprocal axes of the conventional cell.", "The remaining notes are on the crystal's structure and ground state.", "The ground state's two gaps alone don't show whether spin–orbit coupling has inverted the bands.", "Without spin–orbit coupling, the gap in r²SCAN+rVV10 of a compound of Pb, Bi or Po can be far wider than the real one, as it is in PbTe and Bi₂Te₃.", "With spin–orbit coupling a gap in r²SCAN+rVV10 is usually too narrow, unless the bands are inverted, so it needn't be nearer the real one than the gap without."], "caution": "Some of these results are doubtful; see the notes after them.", "structure": {"cell": {"a": 9.545, "c": 19.482}, "sites": [["La", "18f", 0.0128, 0.3855, 0.4215], ["Bi", "6c", 0, 0, 0.1613], ["Te", "18f", 0.0094, 0.2748, 0.5916]], "relaxed_in": "r²SCAN+rVV10", "starting_structure": "a calculated one from the Alexandria database"}, "values": {"electron_mass_mₑ": 0.54, "electron_masses_by_direction_mₑ": {"in the ab plane": 0.61, "along c": 0.44}, "electron_density_of_states_mass_mₑ": 0.79, "effective_density_of_conduction_states_at_300_K_per_cm3": 1.7e+19, "conduction_bottom_at": "near k = (0, 0, 1.14)", "distance_to_the_next_conduction_band_eV": 0.11, "hole_mass_mₑ": 0.88, "hole_masses_by_direction_mₑ": {"in the ab plane": 0.65, "along c": 3.1}, "hole_density_of_states_mass_mₑ": 3.4, "effective_density_of_valence_states_at_300_K_per_cm3": 1.6e+20, "valence_top_at": "near k = (0.17, −0.05, 0.79)", "distance_to_the_next_valence_band_eV": 0.0}, "ground_state": {"method": "r²SCAN+rVV10", "program": "dft", "energy_above_hull_meV_per_atom": 106, "magnetic_order": "none"}, "notes_on_the_results": {"notes": ["Spin–orbit coupling may invert these bands, which would make these masses false."], "on_the_method": {"known_error": "Spin–orbit coupling takes much of this crystal's gap, so these masses can be far off, which our tests don't cover."}}, "run_times": {"this_property": ["r²SCAN+rVV10 single point with band energies, 6 runs (14 atoms, 50 k-points): from 9 s (bands at 23 k-points) to 2.1 min (bands at 320 k-points) on 16 vCPUs, summing to 5.7 min.", "r²SCAN+rVV10 single point with band energies (14 atoms, 50 k-points, bands at 1 k-point): 20 s on 4 vCPUs (AMD EPYC).", "BoltzTraP2, band interpolation and Boltzmann transport (14 atoms, 6 bands, 689 irreducible k-points): 18 s on 4 vCPUs (AMD EPYC).", "Together these used 93 vCPU-minutes."]}}